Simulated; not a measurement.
{"formula": "CaMnO3", "space_group": "Cmcm", "property": "magnetic ground state among collinear orders", "method": {"name": "r²SCAN+U (U = 1.7 eV on Mn)", "program": "dft", "known_error": "On oxides and halides with a U in our tests, it told rightly whether a magnet has a net moment or is an antiferromagnet in 158 of 184, missed measured ordered moments by 0.3 μB on average, and gave an order to 10 of 11 that really have none. Its competing phases and elements may have used any of our builds. Put on one zero, their energies agreed within 0.13 meV per atom in nine of ten, but about one magnetic run in fifty ended in another state."}, "notes": ["The moments are spins alone, and a site's is that within a sphere whose radius is about 0.4 of its atom's shortest bond.", "In our tests on oxides, the gap in r²SCAN with a U missed measured ones by 0.5 eV on average, and was about as often too wide as too narrow."], "caution": "Some of these results are doubtful; see the notes after them.", "values": {"magnetic_order": "antiferromagnetic", "kind_of_order_is_decided_in_this_method": true, "net_moment_μB_per_formula_unit": 0.0, "site_moments_μB": {"Mn": [2.53, -2.53]}, "list_of_orders": [{"order": "the ground state's order (spins opposed in none of the Mn–Mn pairs at 3.70 Å and all at 3.74 Å)", "energy_meV_per_magnetic_atom": -26}, {"order": "spins opposed in all of the Mn–Mn pairs at 3.70 Å and all at 3.74 Å", "energy_meV_per_magnetic_atom": -26}, {"order": "spins opposed in all of the Mn–Mn pairs at 3.70 Å and 3/4 at 3.74 Å", "energy_meV_per_magnetic_atom": -22}, {"order": "spins opposed in all of the Mn–Mn pairs at 3.70 Å and half at 3.74 Å", "energy_meV_per_magnetic_atom": -21}, {"order": "parallel spins", "energy_meV_per_magnetic_atom": 0}]}, "structure": {"cell": {"a": 7.403, "b": 7.466, "c": 7.461}, "sites": [["Ca", "4c", 0, 0.0133, 0.25], ["Ca", "4c", 0, 0.5148, 0.25], ["Mn", "8d", 0.25, 0.25, 0], ["O", "8e", 0.2088, 0, 0], ["O", "8f", 0, 0.2891, 0.0409], ["O", "8g", 0.208, 0.7483, 0.25]], "relaxed_in": "r²SCAN+U (U = 1.7 eV on Mn)", "starting_structure": "a calculated one from the Open Quantum Materials Database"}, "ground_state": {"method": "r²SCAN+U", "program": "dft", "energy_above_hull_meV_per_atom": 21}, "notes_on_the_results": {"notes": ["By their coarse meshes of k-points, the list's energies can be several meV off.", "Another structure of this formula, one from the Materials Project in space group Pnma, lies 9 meV per atom below the crystal.", "Spins are parallel out to 3.70 Å, and opposed in all of the Mn–Mn pairs at 3.73 Å and in all at 5.26 Å. The spins form alternating (011) layers, 2.6 Å apart. The pairs that O bridges at over 140° are Mn–O–Mn at 3.70 Å (154°), all parallel; and Mn–O–Mn at 3.73 Å (161°), all opposed.", "This is the lowest state found from 14 collinear starts. The list's distances and energies, per Mn, are from rougher runs with fewer k-points, on the structure relaxed from parallel spins. With the two compared states relaxed and with the full k-points, this state lies 29 meV per Mn below parallel spins. The list leaves out further states, from −19.5 up."]}}